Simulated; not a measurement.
{"formula": "Ba3Ga2Si3", "space_group": "Cmcm", "property": "optical response and colour of a metal", "method": {"name": "r²SCAN", "program": "dft", "known_error": "In our tests on 21 metals, its reflectance near 633 nm missed the measured one by 4 percentage points in the median, but by 19 to 28 in copper, TiN and AuAl₂, and in an earlier test by 38 in VN."}, "notes": ["The spectrum is that of independent particles, without local fields or spin–orbit coupling. The free electrons' damping isn't calculated, but taken as 0.1 eV. The transitions between bands are smeared by 0.1 eV, and their lifetimes, which would smooth peaks and dips, are left out.", "A reflectance is a flat surface's at normal incidence, and the colour is that of its mirror reflection in daylight. They and ε are means over polarisations. The film is free-standing and has that mean ε, and the sunlight is AM1.5G. The sphere is far smaller than the wavelength, and a value for a range is a mean over photon energy. The dip is the lowest clear local minimum from 390 to 750 nm, and its place is only rough.", "The lowest plasmon is taken as the first energy at which ε₁ rises through zero with an ε₂ under 2, or under 5 if that zero is sharp. The strongest peak of energy loss can lie far higher. Over 8 eV ε₁ often grazes zero, so the plasmon can be many eV wide, and another zero could have counted. Its energy hasn't been tested against measurement."], "structure": {"cell": {"a": 4.314, "b": 12.512, "c": 16.48}, "sites": [["Ba", "4c", 0, 0.0072, 0.25], ["Ba", "8f", 0, 0.333, 0.0943], ["Ga", "8f", 0, 0.3799, 0.6168], ["Si", "4c", 0, 0.7219, 0.25], ["Si", "8f", 0, 0.0644, 0.0521]], "relaxed_in": "r²SCAN", "starting_structure": "a calculated one from the Alexandria database"}, "values": {"unscreened_plasma_energy_of_free_electrons_eV": 2.45, "least_unscreened_plasma_energy_over_polarisations_eV": 1.9, "polarisation_of_plasmon_and_onset": "along a", "lowest_plasmon_eV": 11.12, "interband_onset_eV": null, "reflectance_percent": {"450 nm": 43, "550 nm": 40, "633 nm": 41, "650 nm": 41}, "permittivity_at_633_nm": {"ε1": 4.3, "ε2": 12}, "dip_in_reflectance": {"wavelength_nm": 520, "reflectance_percent": 39}, "interband_ε2": {"0.5 eV": 42, "0.75 eV": 27, "1 eV": 17, "1.25 eV": 13, "1.5 eV": 13, "2 eV": 12, "3 eV": 12, "5 eV": 7.1}, "colour_CIELAB": {"L*": 70, "a*": 3, "b*": -3, "C*": 4}, "sunlight_absorbed_by_an_opaque_piece_percent": 54, "daylight_through_a_10_nm_film_percent": 36, "width_of_hyperbolic_range_eV": 0.0, "absorption_of_a_small_sphere_in_water_um2_per_um3": {"400 to 700 nm": 15, "700 to 1350 nm": 8.1}, "mean_interband_ε2_from_800_to_2500_nm": 21}, "ground_state": {"method": "r²SCAN", "program": "dft", "energy_above_hull_meV_per_atom": 98, "magnetic_order": "none"}, "notes_on_the_results": {"notes": ["The free electrons' plasma energy is 2.45 eV (3.2 along a, 2.1 along b and 1.9 along c). The plasmon is given for light polarised along a, where the crystal conducts best. That polarisation's ε₁ first rises through zero at 1.27 eV, but with an ε₂ of 10 that is too damped to count as a plasmon. The lowest zero that is sharp, or has little loss, is the plasmon at 11.12 eV.", "For light polarised along a, the ε₂ of the transitions between bands is already over 1 at 0.3 eV, the lowest energy that is looked at, so no onset is given. A clear window, in which it stays under 1 just above the plasmon, is looked for only where the plasmon lies under 5 eV.", "At 633 nm, by axis, ε is 6.6 + 11i along a, 6.6 + 9.5i along b and −0.22 + 16i along c. Depending on the polarisation, it reflects 38% along a, 35% along b and 50% along c, a contrast of 15 points.", "The absorption of a small sphere of it in water has no strong, clear peak between 0.5 and 5 eV, but rises to 72 μm² per μm³ by 5 eV. The sphere's plasmon needs ε₁ near −3.5 and a small ε₂.", "From 4.51 eV to 5.14 eV, ε₁ is negative for one polarisation and positive for another, and that is the widest of several such stretches. But to count as hyperbolic it has to be larger in size than ε₂ in both, and no such range is 0.05 eV wide. Within that stretch it comes nearest at 4.68 eV, where ε is −2.9 + 6.8i along a, 0.56 + 7.9i along b and −2.4 + 8.7i along c."]}, "run_times": {"this_property": ["r²SCAN single point with independent-particle optics (16 atoms, 180 k-points, 221 bands, k·p interpolation between the k-points): 98 s on 16 vCPUs (Intel Xeon)."]}}